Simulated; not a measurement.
{"formula": "CuCm2(SO4)2(TeO3)2", "space_group": "P-1", "property": "orbital make-up of the electronic states", "method": {"name": "r²SCAN+U (U = 3 eV on Cu), with Löwdin's projections of the states", "program": "our DFT code", "known_error": "In our tests on eleven compounds of Cr to Ni, VASP's U, which acts on other orbitals than our DFT code's, gave the d states 1 to 9 points more of the valence edge, in one made the lowest empty state another band's, and moved the d states' centre up by up to 0.4 eV and the anion's p down by up to 0.6 in the five where those were compared, while another choice of orbitals often changes a share by 10 to 60% of itself."}, "notes": ["Our DFT code projects the states on free atoms' orbitals, made orthogonal by Löwdin's method, and our own script averages over energy, so counts and shares are approximate.", "A shell's centre is the mean energy of the middle 80% of its filled states, over all its element's atoms, and its marks are the means around their 10% and 90% points. Its count includes its share of the bonds, so a formally empty shell has one too.", "What a shell has below the lowest energy that is counted, as in the 2s bands of N, O and F, is left out, so its count can be short.", "Energies are from the valence-band top, and states are counted down to −12 eV, or −17 for Te 5s. A shell may have gaps between its marks, so its centre is a mean and needn't be a level. Weight in a distant band can pull a mark far out, and the centre too.", "The U lowers the filled states of the shell that it acts on and raises the empty ones, so these figures depend on its size.", "In reality the 5f states of Cm are much changed by spin–orbit coupling and by correlation, which are left out, so their figures are only a rough guide.", "The shares of the highest filled and the lowest empty state are means over any states that are degenerate with them. Those within 0.3 eV can differ, since a flatter band nearby can outweigh that state.", "The rest of the states lies in shells that aren't named, such as most elements' outer s, or in no orbital, as between the atoms. Most metals' empty p shells aren't projected on, so their neighbours' counts and shares take in part of that weight.", "The d shell of Cm is wide enough to take in part of the neighbours' states, so its weight in the filled states can be too high.", "These states are calculated without spin–orbit coupling, which would split Te 5p.", "The remaining notes are on the crystal's structure and ground state.", "Nearly all the compounds of Cm from which the hull is built are copies of like elements' compounds, so a missing competing phase is likelier than usual.", "In our tests on ten oxides and oxychlorides of divalent Cu, the gap in r²SCAN with a U missed measured ones by 0.4 eV on average, and was from 1.0 too narrow to 0.4 too wide.", "With spin–orbit coupling a gap in r²SCAN+U is usually too narrow, so it needn't be nearer the real one than the gap without.", "r²SCAN+U can choose the wrong magnetic order, or give one to a crystal that really has none."], "caution": "The crystal's structure or ground state is in some doubt; see the notes after the results.", "values": {"filled_shells": {"Cu 3d": {"electrons_per_atom": 9.2, "centre_eV": -3.05, "lower_mark_eV": -5.3, "upper_mark_eV": -1.0}, "Cm 6d": {"electrons_per_atom": 1.1, "centre_eV": -3.73, "lower_mark_eV": -7.5, "upper_mark_eV": -1.1}, "Cm 5f": {"electrons_per_atom": 7.1, "centre_eV": -0.67, "lower_mark_eV": -1.9, "upper_mark_eV": -0.2}, "Te 5s": {"electrons_per_atom": 1.4, "centre_eV": -8.06, "lower_mark_eV": -9.9, "upper_mark_eV": -1.2}, "Te 5p": {"electrons_per_atom": 1.9, "centre_eV": -4.09, "lower_mark_eV": -5.8, "upper_mark_eV": -1.0}, "S 3p": {"electrons_per_atom": 1.2, "centre_eV": -6.61, "lower_mark_eV": -7.1, "upper_mark_eV": -4.4}, "O 2p": {"electrons_per_atom": 4.9, "centre_eV": -3.0, "lower_mark_eV": -6.8, "upper_mark_eV": -0.8}}, "shares_within_0.3_eV_of_the_valence_band_top_percent": {"Cm 5f": 47, "O 2p": 43, "Cu 3d": 6, "Te 5p": 1, "Cm 6d": 1, "Te 5s": 1, "the rest": 2}, "shares_within_0.3_eV_of_the_conduction_band_bottom_percent": {"Cu 3d": 67, "O 2p": 25, "Te 5p": 2, "Cm 6d": 1, "the rest": 5}, "shares_of_the_highest_filled_state_percent": {"Cm 5f": 54, "O 2p": 38, "Te 5p": 3, "Te 5s": 2, "Cm 6d": 1, "the rest": 2}, "shares_of_the_lowest_empty_state_percent": {"Cu 3d": 67, "O 2p": 24, "Te 5p": 2, "Cm 5f": 1, "Cm 6d": 1, "the rest": 5}}, "structure": {"cell": {"a": 5.224, "b": 7.993, "c": 8.291, "alpha": 62.1, "beta": 74.19, "gamma": 85.37}, "sites": [["Cu", "1a", 0, 0, 0], ["Cm", "2i", 0.0697, 0.2498, 0.5196], ["Te", "2i", 0.4915, 0.732, 0.1485], ["S", "2i", 0.2546, 0.745, 0.7558], ["O", "2i", 0.1345, 0.7483, 0.9352], ["O", "2i", 0.1493, 0.5834, 0.7474], ["O", "2i", 0.1832, 0.9171, 0.5957], ["O", "2i", 0.2545, 0.9278, 0.1514], ["O", "2i", 0.263, 0.5629, 0.3834], ["O", "2i", 0.2711, 0.1859, 0.7638], ["O", "2i", 0.4535, 0.2616, 0.276]], "relaxed_in": "r²SCAN+U (U = 3 eV on Cu)", "starting_structure": "a guess, made by putting other elements into another crystal's structure, with its cell estimated from like compounds, by learned potentials and a fit to DFT's volumes"}, "ground_state": {"method": "r²SCAN+U", "program": "our DFT code", "energy_above_hull_meV_per_atom": 0, "magnetic_order": "antiferromagnetic"}, "notes_on_the_results": {"notes": ["The remaining notes are on the crystal's structure and ground state.", "The electrons with a U may settle in several states, and this is the lowest that a search found in this cell.", "The ground state's band edges weren't searched for again with spin–orbit coupling, so its gap with that may be too wide."]}, "run_times": {"this_property": ["Our DFT code, r²SCAN+U single point with density of states (42 atoms, 48 k-points, 392-point k-mesh for the density of states, spin-polarised): 5.2 min on 16 vCPUs (AMD EPYC)."]}}